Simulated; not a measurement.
{"formula": "Gd2IrAl4Ge2", "space_group": "I4/mmm", "property": "plasma frequency and Fermi velocity", "method": {"name": "r²SCAN", "program": "The DFT code and BoltzTraP2 26.3.1", "known_error": "In our tests on 28 metals, its plasma frequencies missed the measured ones by 13% in the median and were mostly too high, most of all in the magnets Fe and FeSn, at 1.7 and 2.6 times the measured."}, "notes": ["BoltzTraP2 interpolated the bands from 273 irreducible k-points. The sums over the Fermi surface are at 300 K, without spin–orbit coupling, averaged over magnetic domains. The plasma frequency is Drude's, unscreened. All electrons are taken to have one mean free path λ, which isn't calculated. Correlations that make electrons heavier are left out.", "These are the figures of the magnetic order that is given, and can change much with that order.", "The remaining notes are on the crystal's structure and ground state.", "r²SCAN can choose the wrong magnetic order in a metal."], "values": {"plasma_frequency_eV": 2.73, "rms_fermi_velocity_1e5_m_per_s": 5.08, "resistivity_times_mean_free_path_1e-16_ohm_m2": 35.3, "lowest_plasma_frequency_eV": 1.5, "highest_plasma_frequency_eV": 3.17, "resistivity_times_mean_free_path_along_best_axis_1e-16_ohm_m2": 26.0, "resistivity_times_mean_free_path_along_worst_axis_1e-16_ohm_m2": 122}, "structure": {"cell": {"a": 4.219, "c": 19.659}, "sites": [["Gd", "4e", 0, 0, 0.1842], ["Ir", "2a", 0, 0, 0], ["Al", "8g", 0, 0.5, 0.0679], ["Ge", "4e", 0, 0, 0.3377]], "relaxed_in": "r²SCAN", "starting_structure": "a calculated one, made by putting other elements into a structure from the Materials Project or the Crystallography Open Database and relaxing it with the learned potential PET-OMat"}, "ground_state": {"method": "r²SCAN", "program": "dft", "energy_above_hull_meV_per_atom": 0, "magnetic_order": "antiferromagnetic"}, "notes_on_the_results": {"notes": ["The plasma frequency is 3.17 eV in the ab plane and 1.50 along c, with a root mean square of 2.73. On their own k-mesh, these sums have 0.22 states per eV and atom at the Fermi level.", "The resistivity times λ is 26.0 × 10⁻¹⁶ Ω m² in the ab plane and 122 along c, with a harmonic mean of 35.3."]}, "run_times": {"this_property": ["r²SCAN single point with band energies, 5 runs (18 atoms, 280 k-points, spin-polarised): from 63 s (bands at 48 k-points) to 1.9 min (bands at 273 k-points) on 16 vCPUs (Intel Xeon), summing to 7.6 min.", "BoltzTraP2, band interpolation and Boltzmann transport, 3 runs (18 atoms, 12 bands): from 4 s (48 irreducible k-points) to 6 s (116 irreducible k-points) on 4 vCPUs (AMD EPYC), summing to 15 s.", "Together these used 2.0 vCPU-hours."]}}